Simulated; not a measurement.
{"material": "Co(0001) on CaMoO₄(112) (scheelite structure)", "family": "metal films on oxides and halides", "design": {"metal": "Co(0001)", "substrate": "CaMoO4(112)"}, "interface": "Co(0001) on CaMoO₄(112) (scheelite structure)", "metal_structure": "hcp", "model": "A clean film on a clean face, at 0 K. It is strained to a common cell with at least six of its atoms to a layer, and never to a smaller one or a multiple of that, even where the two lattices match, so it usually meets the face at many different sites. The work of adhesion is the work to part them, or twice the metal's surface energy if that is less. The contact angle follows from it by the Young–Dupré equation.", "method": "r²SCAN+rVV10 with PAW at 450 eV, in the DFT code. The learned potential PET-MAD searched for the face's reconstruction and the film's placing, and DFT relaxed the lowest that it found, with the ceramic's lower half held and the film's outer layers rigid. There is no dipole correction. Each material's crystal and surface energy, and an insulator's band edges, were calculated once beforehand, and aren't among this design's timed runs.", "check_against_measurements": {"summary": "The work of adhesion was compared with published wetting, mostly read at second hand (Harding 1970, Ogino 1973, Li 1992, Gladkikh 2015, and others). Nearly all is of liquid drops, whose works were divided by 0.78, the median ratio of the liquids' measured tensions to the calculated surface energies. On 46 pairs, changes were 0.73 J/m² off, against 0.84 for predicting none, but changes of substrate alone were no better than predicting none, and Fe, Co and Ni on silica came out about 1 J/m² too low. So the least change is supported only for a change of metal. A single contact angle, fitted to all pairs, does better, at 0.60. Pairs that reacted in the laboratory were left out, though some are allowed here, such as Ti on MgO. The angle was not scored, and the height and the barrier are unchecked. Three pairs that were found later, on Y₂O₃ and BaTiO₃, were missed by 0.4 to 0.6 J/m², and leave those figures nearly as they are. Only 16 of the listed crystals were compared, so the rest are unchecked, as are films of Sb, Bi and compounds.", "properties": {"work of adhesion": {"bar": "missed, with an error in a change of 0.73 J/m² where at most 0.45 was allowed, and 73% of signs right where 80% were needed", "least_change_taken_as_resolved": "0.8 J/m²"}}, "failed": {"a work of adhesion's change between two substrates": "an error in a change of 0.68 J/m², against a bar of 0.45 and 0.60 for predicting no change"}}, "warnings": ["A barrier below about 1 eV may be no barrier at all, since r²SCAN's Fermi level stops near its own conduction edge, which lies up to 0.8 eV below HSE06's.", "The pair was screened for reactions by a potential with no spin, which can miss this metal's.", "There is no Hubbard U, and no spin unless the metal is a magnet, so electrons that pass to the oxide's cations are poorly described."], "caution": "Some of these results are doubtful; see the notes after them.", "work_of_adhesion_J_per_m2": 1.09, "work_to_part_J_per_m2": 1.09, "work_to_part_before_sides_relax_J_per_m2": 2.47, "work_to_part_by_PET_MAD_J_per_m2": 1.11, "given_back_as_sides_relax_J_per_m2": {"film": 0.14, "ceramic": 1.25}, "contact_angle_degrees": 125, "metal_surface_energy_J_per_m2": 2.55, "ceramic_surface_energy_mean_of_both_faces_J_per_m2": 0.8, "first_layer_above_highest_ceramic_atom_angstrom": 1.31, "first_layer_to_nearest_ceramic_atom": {"Co–O": {"least_angstrom": 1.94, "mean_angstrom": 2.36, "film_atoms": 18, "film_atoms_near_the_least": 12, "near_means_within_angstrom": 0.35}, "Co–Ca": {"least_angstrom": 3.03, "mean_angstrom": 3.53, "film_atoms": 18, "film_atoms_near_the_least": 7, "near_means_within_angstrom": 0.35}, "Co–Mo": {"least_angstrom": 2.36, "mean_angstrom": 3.41, "film_atoms": 18, "film_atoms_near_the_least": 2, "near_means_within_angstrom": 0.35}}, "in_the_top_angstrom_of_a_cell_of_the_bare_face": "2 O", "area_angstrom2": 99.2, "film_principal_strains": [0.0533, -0.005], "angle_as_laid_between_film_shortest_in_plane_bond_and_face_shortest_repeat_degrees": 28.6, "k_mesh": [4, 2, 1], "electron_barrier_with_HSE06_edges_eV": 0.88, "ceramic_HSE06_gap_on_its_mesh_eV": 4.86, "barrier_range_over_the_middle_atoms_eV": 0.67, "barrier_definition": "The bulk's HSE06 conduction edge, lined up on the electrostatic potential at the slab's middle atoms, less the slab's r²SCAN+rVV10 Fermi level. The range is the span of those atoms' line-ups. That span is between single sites of a thin, relaxed slab, and isn't the mean's error. In 173 test designs the innermost atoms alone moved the mean by at most about 0.25 eV.", "bulk_HSE06_and_r2SCAN_edges_seconds_on_16_CPUs": 61, "crystals": ["CaMoO₄ is indexed in I41/a, with a = 5.202 Å, c = 11.306 Å, as DFT relaxed it. It started from the Crystallography Open Database's entry 1570754, which PET-MAD relaxed first."], "structure_relaxed_by_PET_MAD": {"cell_angstrom": [[-7.357, 0.0, 0.0], [0.0, -13.488, 0.0], [0.0, 0.0, 27.37]], "elements": ["O", "O", "O", "O", "O", "O", "O", "O", "Ca", "Ca", "Ca", "Ca", "Mo", "Mo", "Mo", "Mo", "O", "O", "O", "O", "O", "O", "O", "O", "O", "O", "O", "O", "O", "O", "O", "O", "Ca", "Ca", "Ca", "Ca", "Mo", "Mo", "Mo", "Mo", "O", "O", "O", "O", "O", "O", "O", "O", "O", "O", "O", "O", "O", "O", "O", "O", "Ca", "Ca", "Ca", "Ca", "Mo", "Mo", "Mo", "Mo", "O", "O", "O", "O", "O", "O", "O", "O", "Co", "Co", "Co", "Co", "Co", "Co", "Co", "Co", "Co", "Co", "Co", "Co", "Co", "Co", "Co", "Co", "Co", "Co", "Co", "Co", "Co", "Co", "Co", "Co", "Co", "Co", "Co", "Co", "Co", "Co", "Co", "Co", "Co", "Co", "Co", "Co", "Co", "Co", "Co", "Co", "Co", "Co", "Co", "Co", "Co", "Co", "Co", "Co", "Co", "Co", "Co", "Co", "Co", "Co", "Co", "Co", "Co", "Co", "Co", "Co", "Co", "Co", "Co", "Co", "Co", "Co", "Co", "Co", "Co", "Co", "Co", "Co"], "positions_angstrom": [[-1.695, -0.825, 5.5], [-1.695, -7.569, 5.5], [-1.399, -4.53, 6.372], [-1.399, -11.275, 6.372], [-6.949, -2.342, 6.59], [-6.949, -9.086, 6.59], [-5.829, -4.943, 6.787], [-5.829, -11.687, 6.787], [-5.646, -0.516, 7.315], [-5.646, -7.26, 7.315], [-3.587, -4.119, 7.288], [-3.587, -10.863, 7.288], [-1.885, -0.638, 7.173], [-1.885, -7.382, 7.173], [-7.3, -3.962, 7.171], [-7.3, -10.707, 7.171], [-3.403, -6.41, 7.366], [-3.403, -13.154, 7.366], [-2.314, -2.236, 7.869], [-2.314, -8.981, 7.869], [-0.401, -13.444, 7.966], [-0.401, -6.7, 7.966], [-5.136, -2.64, 8.541], [-5.136, -9.384, 8.541], [-0.275, -3.972, 8.938], [-0.275, -10.716, 8.938], [-5.15, -6.634, 9.483], [-5.15, -13.378, 9.483], [-3.348, -4.417, 9.581], [-3.348, -11.161, 9.581], [-2.224, -0.264, 10.025], [-2.224, -7.008, 10.025], [-1.839, -2.646, 10.274], [-1.839, -9.391, 10.274], [0.0, -6.019, 10.274], [0.0, -12.763, 10.274], [-5.518, -2.646, 10.274], [-5.518, -9.391, 10.274], [-3.678, -6.019, 10.274], [-3.678, -12.763, 10.274], [-6.984, -1.668, 10.518], [-6.98, -8.407, 10.654], [-5.827, -4.263, 10.94], [-5.82, -11.0, 10.973], [-4.061, -2.048, 11.132], [-4.027, -8.794, 11.028], [-1.457, -4.458, 11.973], [-1.538, -11.311, 11.858], [-4.0, -6.01, 12.016], [-4.005, -12.77, 12.034], [-1.533, -2.043, 12.968], [-1.485, -8.555, 12.509], [-6.855, -6.43, 12.52], [-7.03, -13.152, 12.713], [-6.078, -2.34, 13.079], [-5.656, -8.951, 13.014], [-5.598, -4.627, 13.225], [-5.438, -11.321, 13.281], [-3.761, -1.301, 13.329], [-3.549, -7.994, 13.32], [-1.947, -4.379, 13.696], [-1.657, -11.313, 13.65], [-7.375, -1.226, 13.537], [-7.22, -8.068, 13.088], [-3.626, -3.614, 13.951], [-3.217, -10.397, 13.985], [-2.373, -6.085, 14.141], [-1.985, -13.068, 14.098], [-0.17, -4.477, 14.663], [-0.108, -10.362, 14.04], [-0.106, -7.61, 14.858], [1.356, -0.547, 14.966], [-11.154, -12.646, 16.176], [-8.78, -12.731, 15.907], [-10.054, -10.37, 15.902], [-11.144, -8.149, 16.226], [-6.157, -12.577, 16.091], [-7.458, -10.509, 15.95], [-8.732, -8.227, 16.138], [-9.933, -6.022, 16.003], [-11.103, -3.634, 15.902], [-5.045, -10.404, 16.192], [-6.146, -8.184, 16.119], [-7.36, -5.893, 16.025], [-8.578, -3.557, 15.959], [-9.861, -14.926, 16.142], [-4.948, -5.977, 16.144], [-6.192, -3.737, 16.084], [-7.44, -14.868, 15.934], [-4.888, -14.922, 16.139], [-9.876, -13.463, 17.978], [-7.468, -13.415, 17.944], [-8.698, -11.217, 17.888], [-9.889, -9.023, 17.961], [-4.999, -13.444, 18.012], [-6.267, -11.197, 17.965], [-7.454, -9.034, 17.968], [-8.656, -6.682, 17.959], [-9.87, -4.444, 17.904], [-11.11, -11.195, 17.983], [-5.008, -8.939, 18.013], [-6.227, -6.708, 17.982], [-7.424, -4.488, 17.977], [-8.609, -15.695, 17.937], [-11.082, -6.665, 17.995], [-4.941, -4.404, 17.91], [-6.204, -15.722, 17.966], [-11.063, -15.758, 17.946], [-11.114, -12.684, 19.866], [-8.661, -12.684, 19.866], [-9.887, -10.436, 19.866], [-11.114, -8.188, 19.866], [-6.209, -12.684, 19.866], [-7.435, -10.436, 19.866], [-8.661, -8.188, 19.866], [-9.887, -5.94, 19.866], [-11.114, -3.691, 19.866], [-4.983, -10.436, 19.866], [-6.209, -8.188, 19.866], [-7.435, -5.94, 19.866], [-8.661, -3.691, 19.866], [-9.887, -14.932, 19.866], [-4.983, -5.94, 19.866], [-6.209, -3.691, 19.866], [-7.435, -14.932, 19.866], [-4.983, -14.932, 19.866], [-9.887, -13.433, 21.87], [-7.435, -13.433, 21.87], [-8.661, -11.185, 21.87], [-9.887, -8.937, 21.87], [-4.983, -13.433, 21.87], [-6.209, -11.185, 21.87], [-7.435, -8.937, 21.87], [-8.661, -6.689, 21.87], [-9.887, -4.441, 21.87], [-11.114, -11.185, 21.87], [-4.983, -8.937, 21.87], [-6.209, -6.689, 21.87], [-7.435, -4.441, 21.87], [-8.661, -15.681, 21.87], [-11.114, -6.689, 21.87], [-4.983, -4.441, 21.87], [-6.209, -15.681, 21.87], [-11.114, -15.681, 21.87]]}, "structure_relaxed_by_DFT": {"cell_angstrom": [[-7.357, 0.0, 0.0], [0.0, -13.488, 0.0], [0.0, 0.0, 27.37]], "elements": ["O", "O", "O", "O", "O", "O", "O", "O", "Ca", "Ca", "Ca", "Ca", "Mo", "Mo", "Mo", "Mo", "O", "O", "O", "O", "O", "O", "O", "O", "O", "O", "O", "O", "O", "O", "O", "O", "Ca", "Ca", "Ca", "Ca", "Mo", "Mo", "Mo", "Mo", "O", "O", "O", "O", "O", "O", "O", "O", "O", "O", "O", "O", "O", "O", "O", "O", "Ca", "Ca", "Ca", "Ca", "Mo", "Mo", "Mo", "Mo", "O", "O", "O", "O", "O", "O", "O", "O", "Co", "Co", "Co", "Co", "Co", "Co", "Co", "Co", "Co", "Co", "Co", "Co", "Co", "Co", "Co", "Co", "Co", "Co", "Co", "Co", "Co", "Co", "Co", "Co", "Co", "Co", "Co", "Co", "Co", "Co", "Co", "Co", "Co", "Co", "Co", "Co", "Co", "Co", "Co", "Co", "Co", "Co", "Co", "Co", "Co", "Co", "Co", "Co", "Co", "Co", "Co", "Co", "Co", "Co", "Co", "Co", "Co", "Co", "Co", "Co", "Co", "Co", "Co", "Co", "Co", "Co", "Co", "Co", "Co", "Co", "Co", "Co"], "positions_angstrom": [[-1.695, -0.825, 5.5], [-1.695, -7.569, 5.5], [-1.399, -4.53, 6.372], [-1.399, -11.275, 6.372], [-6.949, -2.342, 6.59], [-6.949, -9.086, 6.59], [-5.829, -4.943, 6.787], [-5.829, -11.687, 6.787], [-5.646, -0.516, 7.315], [-5.646, -7.26, 7.315], [-3.587, -4.119, 7.288], [-3.587, -10.863, 7.288], [-1.885, -0.638, 7.173], [-1.885, -7.382, 7.173], [-7.3, -3.962, 7.171], [-7.3, -10.707, 7.171], [-3.403, -6.41, 7.366], [-3.403, -13.154, 7.366], [-2.314, -2.236, 7.869], [-2.314, -8.981, 7.869], [-0.401, -13.444, 7.966], [-0.401, -6.7, 7.966], [-5.136, -2.64, 8.541], [-5.136, -9.384, 8.541], [-0.275, -3.972, 8.938], [-0.275, -10.716, 8.938], [-5.15, -6.634, 9.483], [-5.15, -13.378, 9.483], [-3.348, -4.417, 9.581], [-3.348, -11.161, 9.581], [-2.224, -0.264, 10.025], [-2.224, -7.008, 10.025], [-1.839, -2.646, 10.274], [-1.839, -9.391, 10.274], [0.0, -6.019, 10.274], [0.0, -12.763, 10.274], [-5.518, -2.646, 10.274], [-5.518, -9.391, 10.274], [-3.678, -6.019, 10.274], [-3.678, -12.763, 10.274], [-6.971, -1.66, 10.521], [-6.985, -8.407, 10.608], [-5.831, -4.256, 10.941], [-5.8, -11.012, 10.94], [-4.067, -2.029, 11.114], [-4.028, -8.766, 11.003], [-1.466, -4.482, 11.8], [-1.493, -11.394, 11.614], [-4.012, -6.005, 12.004], [-3.989, -12.75, 12.019], [-1.462, -2.037, 12.984], [-1.513, -8.549, 12.41], [-6.8, -6.467, 12.498], [-7.156, -13.052, 12.897], [-6.002, -2.213, 13.211], [-5.681, -9.047, 12.956], [-5.62, -4.586, 13.226], [-5.448, -11.431, 13.342], [-3.742, -1.273, 13.332], [-3.566, -8.076, 13.271], [-1.938, -4.478, 13.547], [-1.649, -11.447, 13.402], [-7.39, -1.202, 13.701], [-7.237, -8.121, 13.014], [-3.569, -3.641, 13.824], [-3.102, -10.462, 13.847], [-2.375, -6.141, 14.043], [-2.144, -13.058, 14.125], [-0.258, -4.457, 14.494], [-0.234, -10.429, 13.989], [-0.181, -7.723, 14.764], [2.326, 0.113, 14.788], [-11.184, -12.64, 16.139], [-8.786, -12.752, 15.966], [-10.085, -10.39, 15.997], [-11.206, -8.157, 16.282], [-6.318, -12.684, 16.123], [-7.518, -10.521, 15.975], [-8.775, -8.217, 16.169], [-9.972, -5.999, 16.0], [-11.149, -3.646, 15.919], [-5.106, -10.353, 16.273], [-6.201, -8.113, 16.138], [-7.393, -5.912, 16.018], [-8.668, -3.644, 16.026], [-9.879, -14.986, 16.23], [-4.966, -5.892, 16.23], [-6.234, -3.62, 16.172], [-7.503, -14.912, 16.044], [-5.047, -14.897, 16.102], [-9.964, -13.486, 18.033], [-7.539, -13.503, 18.007], [-8.748, -11.268, 17.906], [-9.924, -9.052, 18.06], [-5.061, -13.48, 18.068], [-6.314, -11.269, 18.05], [-7.475, -9.068, 17.986], [-8.696, -6.731, 17.994], [-9.929, -4.493, 17.91], [-11.177, -11.245, 18.043], [-5.048, -8.977, 18.128], [-6.25, -6.739, 18.058], [-7.471, -4.526, 18.02], [-8.692, -15.783, 18.054], [-11.108, -6.712, 18.093], [-4.998, -4.435, 18.032], [-6.277, -15.705, 18.032], [-11.181, -15.755, 18.008], [-11.159, -12.642, 20.045], [-8.706, -12.642, 20.045], [-9.933, -10.394, 20.045], [-11.159, -8.146, 20.045], [-6.254, -12.642, 20.045], [-7.48, -10.394, 20.045], [-8.706, -8.146, 20.045], [-9.933, -5.898, 20.045], [-11.159, -3.65, 20.045], [-5.028, -10.394, 20.045], [-6.254, -8.146, 20.045], [-7.48, -5.898, 20.045], [-8.706, -3.65, 20.045], [-9.933, -14.89, 20.045], [-5.028, -5.898, 20.045], [-6.254, -3.65, 20.045], [-7.48, -14.89, 20.045], [-5.028, -14.89, 20.045], [-9.933, -13.392, 22.048], [-7.48, -13.392, 22.048], [-8.706, -11.144, 22.048], [-9.933, -8.896, 22.048], [-5.028, -13.392, 22.048], [-6.254, -11.144, 22.048], [-7.48, -8.896, 22.048], [-8.706, -6.647, 22.048], [-9.933, -4.399, 22.048], [-11.159, -11.144, 22.048], [-5.028, -8.896, 22.048], [-6.254, -6.647, 22.048], [-7.48, -4.399, 22.048], [-8.706, -15.64, 22.048], [-11.159, -6.647, 22.048], [-5.028, -4.399, 22.048], [-6.254, -15.64, 22.048], [-11.159, -15.64, 22.048]]}, "notes_on_the_results": {"warnings": ["This interface has reacted: the film has pulled 1 O out of place, breaking each one's shortest bond to the ceramic. So these works are not those of an intact interface."]}, "run_times": ["search of a film's placings with PET-MAD (144 atoms): 342 s on 16 vCPUs (AMD EPYC).", "r²SCAN+rVV10 relaxation of a slab, 2 runs (144 atoms): 1,532 to 4,914 s each on 60 vCPUs (AMD EPYC, Intel Xeon).", "r²SCAN+rVV10 relaxation of a slab, 5 runs (72 atoms): 99 to 1,777 s each on 16 vCPUs (AMD EPYC, Intel Xeon).", "r²SCAN+rVV10 levels of a slab (144 atoms): 226 s on 60 vCPUs (AMD EPYC)."]}